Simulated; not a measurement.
{"formula": "KWCl6", "space_group": "C2/c", "property": "effective masses", "method": {"name": "r²SCAN+U+rVV10 without spin–orbit coupling or phonons, as the bare bands' conductivity masses, averaged over each edge's carriers at 300 K", "program": "The DFT code and BoltzTraP2 26.3.1"}, "notes": ["A carrier's mass is the harmonic mean over directions.", "The distance to the next band is the least at one k-point, among the states within 0.1 eV of the edge.", "Spin–orbit coupling on its heavy atoms can change the masses markedly.", "The moments are held in their order, which a real crystal may have lost at 300 K. Another order, even of nearly the same energy, can halve or double a heavy mass.", "These masses can depend strongly on the U, and with the same U two codes differed by a quarter in one of our tests. Real carriers in such a crystal may hop as small polarons, which are left out.", "The remaining notes are on the crystal's structure and ground state.", "The magnetic orders were compared without spin–orbit coupling, which is strong on W, and can change which is lowest.", "r²SCAN+U+rVV10 can choose the wrong magnetic order, or give one to a crystal that really has none.", "A U can give moments to a compound with one d electron that really has none, as it does the metal SrVO₃, and VO₂, whose ions really pair."], "caution": "Some of these results are doubtful; see the notes after them.", "structure": {"cell": {"a": 11.515, "b": 6.183, "c": 11.706, "beta": 101.28}, "sites": [["K", "4e", 0, 0.082, 0.25], ["W", "4c", 0.25, 0.25, 0], ["Cl", "8f", 0.0771, 0.4017, 0.8957], ["Cl", "8f", 0.1454, 0.0644, 0.5298], ["Cl", "8f", 0.2094, 0.399, 0.1726]], "relaxed_in": "r²SCAN+U+rVV10 (U = 3 eV on W)", "starting_structure": "a calculated one from the Materials Project"}, "values": {"electron_mass_mₑ": 8.1, "electron_masses_by_direction_mₑ": {"along b": 4.0, "at 11° from [101]": 11, "at 10° from [10−1]": 31}, "electron_density_of_states_mass_mₑ": 7.3, "effective_density_of_conduction_states_at_300_K_per_cm3": 4.9e+20, "distance_to_the_next_conduction_band_of_its_spin_eV": 0.0, "hole_mass_mₑ": 8.2, "hole_masses_by_direction_mₑ": {"along b": 4.5, "at 4° from [101]": 12, "at 5° from [10−1]": 18}, "hole_density_of_states_mass_mₑ": 7.8, "effective_density_of_valence_states_at_300_K_per_cm3": 5.4e+20, "distance_to_the_next_valence_band_of_its_spin_eV": 0.0}, "ground_state": {"method": "r²SCAN+U+rVV10", "program": "dft", "energy_above_hull_meV_per_atom": 0, "magnetic_order": "antiferromagnetic"}, "notes_on_the_results": {"notes": ["The magnetic cell is twice as large as the crystal's primitive cell. That folds the bands, so the next band can be the same one, brought from another wavevector.", "The remaining notes are on the crystal's structure and ground state.", "The gap in r²SCAN+U+rVV10 may be too narrow, but a U on Mo or W can also open a gap in a crystal that is really a metal."], "on_the_method": {"known_error": "We have no test on magnets or on bands as narrow as its electrons' and holes', whose masses depend strongly on the functional and the U, and whose real carriers often hop as small polarons."}}, "run_times": {"this_property": ["r²SCAN+U+rVV10 single point with band energies, 5 runs (32 atoms, 64 k-points, spin-polarised): from 28 s (bands at 25 k-points) to 5.3 min (bands at 320 k-points) on 16 vCPUs, summing to 14 min.", "BoltzTraP2, band interpolation and Boltzmann transport (32 atoms, 12 bands, 213 irreducible k-points): 4 s on 4 vCPUs (AMD EPYC).", "Together these used 3.8 vCPU-hours."]}}